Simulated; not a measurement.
{"formula": "AgIn7", "space_group": "Fm-3m", "property": "electric field gradients and quadrupole couplings", "method": {"name": "r²SCAN", "program": "dft", "known_error": "In our tests on 74 crystals, 83 quadrupole couplings of various elements lay typically 10% from the measured ones, and within 25% four times in five, though small ones can be far off."}, "notes": ["Vzz at other sites: Ag 0 by symmetry.", "Spin–orbit coupling is left out, which can move the gradients at and beside In. In our tests it moved some heavy elements' by next to nothing, and Bi's in Bi₂Se₃ by over half."], "caution": "Some of these results are doubtful; see the notes after them.", "values": {"sites": null}, "structure": {"cell": {"a": 9.278}, "sites": [["Ag", "4a", 0, 0, 0], ["In", "4b", 0.5, 0.5, 0.5], ["In", "24d", 0, 0.25, 0.25]], "relaxed_in": "r²SCAN", "starting_structure": "a calculated one from the Alexandria database"}, "ground_state": {"method": "r²SCAN", "program": "dft", "energy_above_hull_meV_per_atom": 57, "magnetic_order": "none"}, "notes_on_the_results": {"notes": ["The gradients are for atoms at rest. Vzz is the tensor's principal value of largest size, in 10²¹ V/m², and η its asymmetry. C_Q is the size of eQVzz/h, for ¹¹⁵In, which has spin 9/2 and Q = +772 mb (Stone, IAEA, INDC(NDS)-0833, 2021). A site's number counts its element's sites in the structure's order. None is given as a value, since a gradient at In didn't settle.", "In1 has no gradient.", "The gradient at In2 didn't settle, since its Vzz of about +0.24 changes by 0.27 on a coarser mesh of k-points.", "At another element's site that isn't called unsure, a coarser mesh of k-points may change the gradient by up to a quarter, or by 0.04 × 10²¹ V/m² where it is small."]}, "run_times": {"this_property": ["r²SCAN single point with electric field gradients, 2 runs (8 atoms): 12 s (1,024 k-points) and 17 s (2,000 k-points) on 4 vCPUs (AMD EPYC)."]}}